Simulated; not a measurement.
{"formula": "NaBaSbS3", "space_group": "P2_1/c", "property": "effective masses", "method": {"name": "r²SCAN+rVV10 without spin–orbit coupling or phonons, as the bare bands' conductivity masses, averaged over each edge's carriers at 300 K", "program": "The DFT code and BoltzTraP2 26.3.1", "known_error": "In our tests against HSE06 with spin–orbit coupling, r²SCAN's mean masses were 8% off for the electrons of 12 semiconductors and 13% off for the holes of nine, which were mostly too light."}, "notes": ["A carrier's mass is the harmonic mean over directions.", "The distance to the next band is the least at one k-point, among the states within 0.1 eV of the edge.", "Spin–orbit coupling on its heavy atoms can change the masses markedly.", "Coordinates of k are in the reciprocal axes of the conventional cell.", "The remaining notes are on the crystal's structure and ground state.", "The gap in r²SCAN+rVV10 is typically 20 to 30% too narrow, by our tests."], "structure": {"cell": {"a": 6.059, "b": 14.215, "c": 7.785, "beta": 105.29}, "sites": [["Na", "4e", 0.2471, 0.2098, 0.0674], ["Ba", "4e", 0.3319, 0.5816, 0.7266], ["Sb", "4e", 0.127, 0.5976, 0.1656], ["S", "4e", 0.1946, 0.0421, 0.8581], ["S", "4e", 0.2414, 0.7175, 0.3924], ["S", "4e", 0.2866, 0.1199, 0.3901]], "relaxed_in": "r²SCAN+rVV10", "starting_structure": "a measured one from the Crystallography Open Database"}, "values": {"electron_mass_mₑ": 0.63, "electron_masses_by_direction_mₑ": {"at 2° from a": 0.25, "along b": 2.2, "at 2° from the normal to the ab plane": 3.9}, "electron_density_of_states_mass_mₑ": 1.8, "effective_density_of_conduction_states_at_300_K_per_cm3": 6e+19, "conduction_bottom_at": "zone-boundary point k = (0.5, 0, 0)", "distance_to_the_next_conduction_band_eV": 0.0, "hole_mass_mₑ": 1.3, "hole_masses_by_direction_mₑ": {"at 7° from a": 0.71, "along b": 1.8, "at 7° from the normal to the ab plane": 3.1}, "hole_density_of_states_mass_mₑ": 1.4, "effective_density_of_valence_states_at_300_K_per_cm3": 4e+19, "valence_top_at": "zone-boundary point k = (0.5, 0, 0)", "distance_to_the_next_valence_band_eV": 0.04}, "ground_state": {"method": "r²SCAN+rVV10", "program": "dft", "energy_above_hull_meV_per_atom": 0, "magnetic_order": "none"}, "run_times": {"this_property": ["r²SCAN+rVV10 single point with band energies, 6 runs (24 atoms, 20 k-points): from 23 s (bands at 185 k-points) to 1.8 min (bands at 255 k-points) on 16 vCPUs (AMD EPYC), summing to 5.2 min.", "BoltzTraP2, band interpolation and Boltzmann transport (24 atoms, 8 bands, 711 irreducible k-points): 14 s on 4 vCPUs (Intel Xeon).", "Together these used 83 vCPU-minutes."]}}